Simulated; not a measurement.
{"defect": "Al in place of Hf", "place": "5.6 Å from the electrode's outer plane at interface 1, in the amorphous HfO₂", "stack": "amorphous HfO₂ between TiN(001) electrodes with 5.2 more O per nm²", "series": ["Al in place of the oxide's cation, in a stack of amorphous HfO₂ between TiN(001) electrodes with 5.2 more O per nm², by its depth"], "model": "The clean cell has 301 atoms and an area of 116 Å², with sides of 10.8 and 10.8 Å. It repeats the electrode and the oxide with no vacuum, so it's a shorted capacitor with two interfaces, whose outer planes of metal are 20.0 Å apart. The electrode is 5 atomic planes of rock-salt TiN(001). It has r²SCAN's lattice. The oxide has 6 O atoms beyond its formula for each interface. So thin a glass lies partly in layers along the electrodes. In r²SCAN this glass's bands lie about 0.3 eV higher in its middle than near its faces, which a charged defect feels, and which the given edges average out. The learned potential PET-MAD melted the oxide and cooled it over 19 ps to its bulk's density, with springs that kept the electrode whole and the layers from mixing. r²SCAN took the lowest of 3 such stacks, tried 14 local disturbances on it (none of the last round lowered it by over 0.06 eV), and relaxed its atoms and period. It is one model, and a real interface has many structures. A barrier comes from a straight line through the oxide's inner potentials, extended towards the metal, though in a glass they can bend. ", "method": "Plane-wave PAW DFT, with waves that fade out about a cutoff of 510 eV and end at 561, a shifted 2×2×1 k-mesh and 0.2 eV of Gaussian smearing, extrapolated to none. The meta-GGA r²SCAN and the screened hybrid HSE06 each relaxed all the atoms, and the meta-GGA LAK is a single point on r²SCAN's structures. Each functional's last run had a search for lower electronic states, and a free spin unless a note says otherwise. A hybrid gives the oxide the widest gap of these, and is the least suited to the metal. The learned potential PET-MAD relaxed 13 starts at this site. r²SCAN relaxed 4 of the resulting forms, and then the lowest with its ions moved as for a higher and a lower charge. HSE06 began from r²SCAN's lowest, from any near rival of another charge, and with those moves if a level lay near the Fermi level. Before r²SCAN's lowest form was chosen, another learned potential relaxed 64 distortions of the best so far, which gave no new form to try. The lattice is the clean stack's. Every formation energy includes r²SCAN's step to a 4×4×1 mesh, which is −0.07 eV. The oxide's band edges are its bulk's in the same functional, lined up by the potential at its inner atoms. A glass's lie in the tails of its bands. The cell is neutral, so any charge on the defect comes from the electrodes, whose Fermi level sets it. Every value is for this cell's 8.6 × 10¹³ defects per cm², with no correction to a lone defect. Inside the oxide that density favours smaller charges, lowers a positive defect's levels and raises a negative one's. No value has vibrations or temperature.", "known_errors": "Against 10 measured barriers for electrons, in stacks with stoichiometric interfaces, HSE06 was 1.34 eV off on average (42% of their size), mostly too low. That failed our check, as it did no better between like cases than predicting no change. Against 8 measured barriers for electrons, in stacks with oxidised interfaces, HSE06 was 0.80 eV off on average (25% of their size), mostly too low. That failed our check, as it did no better between like cases than predicting no change. A defect's shift of the barrier had the measured sign in 9 of 9 cases in HSE06, as a median over sites, though 7 of those medians were under 0.1 eV. No formation energy or size of a shift was checked. Where this model's barriers differ from a real gate's, a defect inside the oxide can take another charge there, and its energy differs by about its charge times that. In r²SCAN, doubling the cell's area (at one k-point) lowered the formation energies of charged defects inside the oxide by 0.07 to 0.21 eV in HfO₂ (four cases, averaging 3.5% of their mean size) and by 0.4 to 0.5 eV in SiO₂ (three, 23%). It moved two in amorphous Al₂O₃ by −0.1 and +0.7 eV, the second of which had rebuilt the small cell's glass, and two at an interface by up to 0.06 eV. A harder search, from other random starts, agreed within 0.02 eV in 22 of 23 sampled cases, and lowered one O vacancy in a glass by 1.4 eV (23%). Both used only PET-MAD. Further starts from another learned potential lowered 5 of 50 cases by over 0.1 eV, by a median of 0.4 eV (19%) and up to 4.8, and the method says whether this case had those. No search annealed, so a lower form can still be missed, above all in a glass.", "notes": ["In r²SCAN the bonding also changed over 5 Å from the defect (O152–Hf256, Hf159–O175 and O152–Hf218), which is particular to this model, and the bands' shifts include that dipole."], "conventions": "A formation energy exchanges atoms with fcc Al and hcp Hf. A solid element has its r²SCAN structure and no spin, and a hybrid's energy for a metal is a doubtful zero. Edges and peaks count from the Fermi level, and the near atoms' places from the defect, with z rising through the oxide from interface 1 to 2. The barrier runs from the Fermi level to the oxide's conduction edge, and HSE06's is for its own relaxed stack. The bands' shift fades towards a far electrode because the two are shorted. A peak is one in the density of Kohn–Sham states on the oxide's atoms near the defect, between −5 and +2.8 eV, and isn't a charge transition level. An orbital of both spins that lay wholly on those atoms would count as two states. The defect's charge state counts from the clean site, and is inferred from the count of electrons, the spin and the electrode's gain of Bader electrons, where those agree. Other charge states are given if they were found within 0.7 eV in r²SCAN, or 0.35 in HSE06. The electrode's gain is a tenth to four fifths of the charge, since the oxide's polarisation offsets part of it, and its outer layer can take part.", "the_site_in_the_clean_stack_in_r²SCAN": [{"atom": "Hf187", "bonds_angstrom": ["O 2.00", "O 2.07", "O 2.08", "O 2.12", "O 2.20", "O 2.22", "O 2.32"]}], "formation_energy_eV": {"HSE06": 2.56, "LAK": 2.21, "r²SCAN": 2.49}, "inferred_charge_state": {"HSE06": "−1", "LAK": "−1", "r²SCAN": "−1"}, "agreement_of_the_functionals": {"formation_energy": "the same sign in all, with a spread of 0.35 eV, or 14% of its mean size"}, "relaxed_structure": {"HSE06": {"bonds_angstrom": {"Al302": {"O244": 1.85, "O233": 1.91, "O142": 1.93, "O225": 1.96, "O290": 2.08}}, "new_bonds_between_host_atoms_angstrom": {"Hf157–O224": 2.63}, "largest_move_of_a_host_atom_angstrom": {"within 5 Å": 0.73, "beyond": 0.24}, "near_atoms_angstrom": {"Al302": [0.0, 0.0, 0.0], "O244": [0.19, -1.75, 0.56], "O233": [-1.28, -0.32, -1.38], "O142": [0.06, 1.85, -0.53], "O225": [-0.73, 0.64, 1.7], "O135": [1.41, 0.09, -1.44], "O290": [1.69, 0.07, 1.21], "Hf280": [2.88, 1.05, -0.13], "Hf201": [1.04, 2.05, -2.3], "O224": [-2.46, -1.72, 1.26], "Hf267": [1.63, -1.83, 2.14], "Hf278": [0.86, 1.72, 2.66], "Hf288": [-2.34, -0.17], "Hf157": [-0.81, -3.5, 0.26], "O165": [2.3, 2.48, 1.22], "Hf262": [-1.09, -2.03, -2.79], "Hf164": [-2.48, 1.04, -2.5]}}, "r²SCAN": {"bonds_angstrom": {"Al302": {"O244": 1.85, "O233": 1.9, "O142": 1.93, "O225": 1.96, "O290": 2.07}}, "new_bonds_between_host_atoms_angstrom": {"O152–Hf256": 2.49, "Hf157–O224": 2.56, "Hf159–O175": 2.72}, "broken_bonds_angstrom": {"O152–Hf218": 3.21}, "largest_move_of_a_host_atom_angstrom": {"within 5 Å": 0.73, "beyond": 0.47}}}, "electrons": {"HSE06": {"oxide_edges_nearest_the_defect_in_the_clean_stack_eV": {"conduction": 2.75}, "those_edges_as_the_layer_of_defects_shifts_them_eV": {"valence": -2.63, "conduction": 2.92}, "peaks_that_it_adds_in_that_gap": "none found", "bader_electrons_gained_by_the_electrode": -0.36, "bader_charges": {"Al302": 2.59, "O244": -1.46, "O233": -1.49, "O142": -1.43, "O225": -1.48, "O135": -1.45, "O290": -1.45}, "their_changes_from_the_clean_stack": {"O244": -0.11, "O233": -0.09, "O142": -0.07, "O225": -0.09, "O135": -0.06, "O290": -0.05}, "spin_on_the_near_atoms_muB": 0.0, "shift_of_the_oxide's_bands_eV_by_distance_from_that_interface": {"4 Å": 0.12, "8 Å": 0.24, "11 Å": 0.17, "13 Å": 0.13, "16 Å": 0.07}}, "LAK": {"oxide_edges_nearest_the_defect_in_the_clean_stack_eV": {"conduction": 2.49}, "those_edges_as_the_layer_of_defects_shifts_them_eV": {"valence": -1.94, "conduction": 2.64}, "peaks_that_it_adds_in_that_gap": "none found", "bader_electrons_gained_by_the_electrode": -0.37, "bader_charges": {"Al302": 2.6, "O244": -1.46, "O233": -1.5, "O142": -1.43, "O225": -1.48, "O135": -1.46, "O290": -1.46}, "their_changes_from_the_clean_stack": {"O244": -0.11, "O233": -0.09, "O142": -0.07, "O225": -0.09, "O135": -0.07, "O290": -0.05}, "spin_on_the_near_atoms_muB": 0.0, "shift_of_the_oxide's_bands_eV_by_distance_from_that_interface": {"4 Å": 0.12, "8 Å": 0.21, "11 Å": 0.12, "13 Å": 0.11, "16 Å": 0.06}}, "r²SCAN": {"oxide_edges_nearest_the_defect_in_the_clean_stack_eV": {"conduction": 2.43}, "those_edges_as_the_layer_of_defects_shifts_them_eV": {"valence": -1.87, "conduction": 2.57}, "peaks_that_it_adds_in_that_gap": "none found", "bader_electrons_gained_by_the_electrode": -0.35, "bader_charges": {"Al302": 2.6, "O244": -1.44, "O233": -1.48, "O142": -1.41, "O225": -1.46, "O135": -1.43, "O290": -1.44}, "their_changes_from_the_clean_stack": {"O244": -0.11, "O233": -0.1, "O142": -0.07, "O225": -0.1, "O135": -0.07, "O290": -0.05}, "spin_on_the_near_atoms_muB": 0.0, "shift_of_the_oxide's_bands_eV_by_distance_from_that_interface": {"4 Å": 0.11, "8 Å": 0.2, "11 Å": 0.11, "13 Å": 0.11, "16 Å": 0.06}}}, "run_times": ["search of the defect's forms with the learned potential PET-MAD (301 atoms): 196 s on 16 vCPUs (AMD EPYC).", "relaxation with r²SCAN (301 atoms): 154 s on 16 vCPUs (AMD EPYC).", "single point with r²SCAN, 2 runs (301 atoms): 286 to 718 s each on 32 vCPUs (AMD EPYC).", "relaxation with r²SCAN, 4 runs (301 atoms): 922 to 2,924 s each on 32 vCPUs (AMD EPYC, Intel Xeon).", "relaxation with r²SCAN, 3 runs (301 atoms): 20 to 54 s each on one H100.", "relaxations with a learned potential, and not DFT (301 atoms): 13 s on one shared H100.", "single point with r²SCAN, 2 runs (301 atoms): 24 to 55 s each on one H100.", "single point with HSE06, 2 runs (301 atoms): 248 to 254 s each on one H200.", "relaxation with HSE06 (301 atoms): 49 s on one H200.", "relaxation with HSE06 (301 atoms): 100 s on one H100.", "single point with HSE06 (301 atoms): 243 s on one H100.", "single point with LAK (301 atoms): 704 s on 32 vCPUs (AMD EPYC).", "single point with LAK (301 atoms): 58 s on one H100."]}